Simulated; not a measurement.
{"formula": "WFe2", "space_group": "P6_3/mmc", "property": "phonon spectrum", "method": {"name": "harmonic phonons by finite displacements in r²SCAN", "program": "The DFT code for the forces and phonopy 4.13 for the interpolation, with our own scripts for the force constants and sums", "known_error": "In our tests on crystals that r²SCAN makes magnetic metals, the highest optical frequency at Γ, without any longitudinal shift, was typically 4% from the measured one and at worst 19% (12 crystals), but it gave a stable ferromagnet (hcp Co) a large imaginary mode in two programs."}, "notes": ["The force constants are from frozen waves at 8 distinct wavevectors, on a superlattice that is at least 15 Å across.", "The k-mesh stands for a supercell 47 Å across, and not the 48 or more that we aim at in a metal, to keep within our limits on one calculation's memory and time.", "The electrons are smeared by 0.15 eV, which weakens any anomaly that comes from the Fermi surface.", "The sums over the modes are given whether or not the crystal survives to each temperature, and leave out anharmonicity, thermal expansion, the electrons' part and the spins' part.", "The k-points can move a metal's low modes far: in our tests a denser mesh raised one by half in one metal, and made a large imaginary one real in another.", "An instability that the Fermi surface causes between the calculated wavevectors could be missed, as could a weak one to a uniform strain.", "The Debye temperature is that of a Debye spectrum with the same mean frequency, and can lie far from the usual one, which rests on the sound waves.", "The dispersion's lines are in the reciprocal axes of the conventional cell, and run from Γ up to the wave that doubles the primitive cell. A point with * is interpolated, which is least sure for the lowest branches, and can make a real mode imaginary.", "The values leave out spin–orbit coupling.", "The remaining notes are on the crystal's structure and ground state.", "r²SCAN puts the magnetic metals Cr, Fe and Co too low in energy beside many of their compounds, so one that has been made can seem unstable, most of all where that element is among its competing phases.", "r²SCAN can give a metal moments that are too large, or that the real one lacks, and can choose the wrong order."], "values": {"has_imaginary_modes": false, "highest_frequency_cm-1": 434, "optical_frequencies_at_gamma_cm-1": [91, 91, 114, 117, 127, 127, 131, 140, 140, 166, 166, 168, 174, 175, 175, 185, 185, 185, 230, 230, 247, 247, 250, 282, 305, 305, 322, 322, 332, 332, 367, 414, 434], "frequencies_at_zone_boundary_cm-1": {"A": [60, 60, 60, 60, 97, 97, 123, 123, 136, 136, 136, 136, 166, 166, 166, 166, 181, 181, 192, 192, 204, 204, 204, 204, 283, 283, 283, 283, 329, 329, 329, 329, 334, 334, 425, 425], "M": [91, 94, 106, 110, 111, 112, 115, 116, 121, 123, 124, 127, 152, 163, 171, 177, 180, 204, 208, 221, 233, 236, 238, 245, 246, 246, 271, 276, 294, 295, 299, 299, 336, 360, 363, 391], "L": [99, 99, 101, 101, 111, 111, 119, 119, 121, 121, 121, 121, 164, 164, 182, 182, 192, 192, 197, 197, 228, 228, 245, 245, 260, 260, 273, 273, 297, 297, 299, 299, 340, 340, 382, 382]}, "dispersion_cm-1": {"(ζ, 0, 0)": {"ζ = 0": [0, 0, 0, 91, 91, 114, 117, 127, 127, 131, 140, 140, 166, 166, 168, 174, 175, 175, 185, 185, 185, 230, 230, 247, 247, 250, 282, 305, 305, 322, 322, 332, 332, 367, 414, 434], "ζ = 1/4*": [57, 60, 95, 99, 100, 106, 115, 123, 127, 132, 132, 134, 159, 167, 173, 180, 181, 188, 188, 193, 195, 232, 234, 246, 247, 249, 282, 301, 301, 302, 316, 318, 329, 363, 394, 414], "ζ = 1/2": [91, 94, 106, 110, 111, 112, 115, 116, 121, 123, 124, 127, 152, 163, 171, 177, 180, 204, 208, 221, 233, 236, 238, 245, 246, 246, 271, 276, 294, 295, 299, 299, 336, 360, 363, 391]}, "(ζ, ζ, 0)": {"ζ = 0": [0, 0, 0, 91, 91, 114, 117, 127, 127, 131, 140, 140, 166, 166, 168, 174, 175, 175, 185, 185, 185, 230, 230, 247, 247, 250, 282, 305, 305, 322, 322, 332, 332, 367, 414, 434], "ζ = 1/3": [99, 101, 101, 107, 107, 111, 119, 119, 119, 119, 121, 121, 148, 177, 177, 195, 195, 196, 205, 205, 218, 236, 236, 243, 261, 261, 267, 267, 267, 295, 295, 325, 342, 342, 361, 374], "ζ = 1/2": [91, 94, 106, 110, 111, 112, 115, 116, 121, 123, 124, 127, 152, 163, 171, 177, 180, 204, 208, 221, 233, 236, 238, 245, 246, 246, 271, 276, 294, 295, 299, 299, 336, 360, 363, 391]}, "(0, 0, ζ)": {"ζ = 0": [0, 0, 0, 91, 91, 114, 117, 127, 127, 131, 140, 140, 166, 166, 168, 174, 175, 175, 185, 185, 185, 230, 230, 247, 247, 250, 282, 305, 305, 322, 322, 332, 332, 367, 414, 434], "ζ = 1/4*": [31, 31, 58, 82, 82, 113, 117, 129, 131, 131, 139, 139, 165, 165, 170, 170, 173, 176, 184, 192, 192, 218, 218, 225, 263, 263, 298, 298, 305, 325, 325, 332, 332, 357, 418, 432], "ζ = 1/2": [60, 60, 60, 60, 97, 97, 123, 123, 136, 136, 136, 136, 166, 166, 166, 166, 181, 181, 192, 192, 204, 204, 204, 204, 283, 283, 283, 283, 329, 329, 329, 329, 334, 334, 425, 425]}}, "density_of_states": {"bin_width_cm-1": 25, "percent_of_modes": [0, 0, 2, 6, 19, 6, 7, 14, 6, 8, 6, 9, 6, 5, 3, 3, 1, 0]}, "mean_frequency_cm-1": 207, "mean_frequency_by_element_cm-1": {"W": 117, "Fe": 252}, "debye_temperature_of_the_mean_frequency_K": 397, "widest_gap_cm-1": 8, "branch_groups": [{"branches": 12, "range_cm-1": [0, 140], "kinetic_energy_percent": {"W": 92}}, {"branches": 24, "range_cm-1": [148, 434], "kinetic_energy_percent": {"Fe": 96}}], "zero_point_energy_meV_per_atom": 38.5, "vibrational_free_energy_meV_per_atom": {"50 K": 38, "100 K": 36, "200 K": 21, "298 K": -4, "600 K": -123, "1000 K": -339}, "vibrational_entropy_J_per_K_mol_atoms": {"50 K": 2.0, "100 K": 8.2, "200 K": 20.1, "298 K": 28.7, "600 K": 45.3, "1000 K": 57.8}, "isochoric_heat_capacity_J_per_K_mol_atoms": {"50 K": 5.0, "100 K": 13.2, "200 K": 20.5, "298 K": 22.7, "600 K": 24.4, "1000 K": 24.7}, "isochoric_specific_heat_at_298_K_J_per_g_K": 0.23, "mean_on_site_force_constant_N_per_m": {"W": 160, "Fe": 227}, "rms_displacement_along_one_axis_at_298_K_Å": {"W": 0.06, "Fe": 0.058}, "rms_displacement_along_one_axis_at_0_K_Å": {"W": 0.029, "Fe": 0.037}, "rms_displacement_by_axis_at_298_K_Å": {"W": {"c": 0.061, "perpendicular to c": 0.06}, "Fe": {"c": 0.058, "perpendicular to c": 0.058}}}, "structure": {"cell": {"a": 4.785, "c": 7.806}, "sites": [["W", "4f", "1/3", "2/3", 0.06], ["Fe", "2a", 0, 0, 0], ["Fe", "6h", 0.8301, 0.6602, 0.25]], "relaxed_in": "r²SCAN", "starting_structure": "a calculated one from the Materials Project"}, "ground_state": {"method": "r²SCAN", "program": "dft", "energy_above_hull_meV_per_atom": 133, "magnetic_order": "ferromagnetic"}, "notes_on_the_results": {"notes": ["The zone's boundary is listed only where a wave doubles the cell. The softest mode there has 71% of its kinetic energy on W and 29% on Fe, and moves the atoms mostly perpendicular to c. W moves furthest.", "The forces are those of its calculated ferromagnetic order at 0 K."]}, "run_times": {"this_property": ["r²SCAN single point, 27 runs (spin-polarised): from 21 s (12 atoms, 648 k-points) to 12 min (36 atoms, 6×6×6 k-mesh) on 16 vCPUs, summing to 2.4 h.", "r²SCAN single point, 13 runs (72 atoms, 108 k-points, spin-polarised): 5.8 to 21 min each on 32 vCPUs, summing to 2.8 h.", "phonopy, phonon spectrum and thermal properties from given force constants (12 atoms): 2 s on 4 vCPUs (AMD EPYC).", "phonopy, phonon density of states from given force constants (12 atoms): 2 s on 4 vCPUs (AMD EPYC).", "phonopy, phonon dispersion from given force constants (12 atoms): 2 s on 4 vCPUs (AMD EPYC).", "Together these used 128 vCPU-hours."]}}